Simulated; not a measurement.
{"formula": "Ba2AgSb", "space_group": "Fm-3m", "property": "large polarons", "method": {"name": "r²SCAN+rVV10, by Fröhlich's model and Feynman's solution of it, from the band masses, the Born charges and the vibrations at Γ, with the response to a field in r²SCAN", "program": "dft", "known_error": "In our tests on six simple semiconductors and halides, the electrons' coupling lay within 20% of the value that follows from measurements in five (listed by Devreese, arXiv:cond-mat/0004497) and was half of it in CuCl (whose measured phonon we took from memory), and holes, edges of d or f bands and compounds of Pb, Bi or Po weren't tested."}, "notes": ["Spin–orbit coupling is left out. Where an edge is made of the levels of Sb, other than s levels, it can change that carrier's mass severalfold, and the other values change with the mass.", "Masses are in electron masses, at the polar phonons' energy from each band edge, and α is the Fröhlich coupling. The model leaves out short-range forces, which can trap a carrier whatever its α.", "Here k is in the reciprocal vectors of the cell that is given."], "caution": "Some of these results are doubtful; see the notes after them.", "values": {"electron_frohlich_coupling": 0.253, "electron_polaron_binding_meV": 3.8, "electron_polaron_mass_m_e": 0.19, "hole_frohlich_coupling": 0.25, "hole_polaron_binding_meV": 3.8, "hole_polaron_mass_m_e": 0.23, "mean_longitudinal_polar_phonon_meV": 15}, "structure": {"cell": {"a": 8.259}, "sites": [["Ba", "8c", 0.25, 0.25, 0.25], ["Ag", "4a", 0, 0, 0], ["Sb", "4b", 0.5, 0.5, 0.5]], "relaxed_in": "r²SCAN+rVV10", "starting_structure": "a calculated one from the Alexandria database"}, "ground_state": {"method": "r²SCAN+rVV10", "program": "dft", "energy_above_hull_meV_per_atom": 48, "magnetic_order": "none"}, "notes_on_the_results": {"notes": ["ε∞ is 21.54 and ε₀ is 34.4, and 1/ε∞ − 1/ε₀, as a mean over directions, is 0.0173. The longitudinal polar modes that screen most lie at about 15 meV.", "Electrons, at a point near k = (0.42, 0, 0): the conductivity mass is 0.17, and α uses ⟨√m⟩² = 0.24. Summed over the polar modes, α is 0.25, and with a mean phonon of 15 meV the length √(ħ/2mω) is 32.6 Å. The polaron is bound by 3.8 meV, and its mass is 0.19. With the band's anisotropy, the coupling is taken to add to the polaron's mass as α = 0.35 would in a round band. By direction and band, the masses run from about 0.072 to 0.57 or more, so one mass stands for them only roughly.", "Holes, at a point near k = (0.36, 0.36, 0.36): the conductivity mass is 0.22, and α uses ⟨√m⟩² = 0.23. Summed over the polar modes, α is 0.25, and with a mean phonon of 15 meV the length √(ħ/2mω) is 32.9 Å. The polaron is bound by 3.8 meV, and its mass is 0.23. At 0.11 Å⁻¹ from this edge the band is still within 0.04 eV of it, where even the heaviest fitted mass would put it 0.13 eV away. So the band is flatter along that way than the model takes it to be, or has another valley there, and these carriers' values are rough.", "With so narrow a calculated gap, ε∞ and a light band's mass can be far off, and the polarons' values with them.", "The remaining notes are on the crystal's structure and ground state.", "In r²SCAN+rVV10, a gap as narrow as this crystal's is often half the real one, or less."]}, "run_times": {"this_property": ["r²SCAN+rVV10 finite-difference Γ-point phonons with their ground state (4 atoms, 6×6×6 k-mesh): 13 s on 16 vCPUs (Intel Xeon).", "r²SCAN DFPT permittivity and Born charges with their ground state (4 atoms, 6×6×6 k-mesh, 9×9×9 k-mesh for the density and further k-points of its own for the field's response): 97 s on 4 vCPUs (Intel Xeon).", "r²SCAN+rVV10 single point with band energies, 4 runs (4 atoms, 6×6×6 k-mesh): from 5 s (bands at 1 k-point) to 11 s (bands at 64 k-points) on 4 vCPUs (Intel Xeon), summing to 33 s.", "Together these used 12 vCPU-minutes."]}}